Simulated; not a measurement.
{"formula": "Cr3O8", "space_group": "C2/m", "property": "effective masses", "method": {"name": "r²SCAN+U+rVV10 without spin–orbit coupling or phonons, as the bare bands' conductivity masses, averaged over each edge's carriers at 300 K", "program": "The DFT code and BoltzTraP2 26.3.1"}, "notes": ["The layers lie in the ab plane.", "A carrier's mass is the harmonic mean over directions.", "The distance to the next band is the least at one k-point, among the states within 0.1 eV of the edge.", "The masses are averaged over magnetic domains.", "The moments are held in their order, which a real crystal may have lost at 300 K. Another order, even of nearly the same energy, can halve or double a heavy mass.", "These masses can depend strongly on the U, and with the same U two codes differed by a quarter in one of our tests. Real carriers in such a crystal may hop as small polarons, which are left out.", "The remaining notes are on the crystal's structure and ground state.", "r²SCAN+U+rVV10 can choose the wrong magnetic order, or give one to a crystal that really has none."], "caution": "Some of these results are doubtful; see the notes after them.", "structure": {"cell": {"a": 8.709, "b": 5.363, "c": 5.848, "beta": 89.1}, "sites": [["Cr", "2a", 0, 0, 0], ["Cr", "4i", 0.3539, 0, 0.259], ["O", "4i", 0.2157, 0, 0.0717], ["O", "4i", 0.2902, 0, 0.5103], ["O", "8j", 0.035, 0.2451, 0.7798]], "relaxed_in": "r²SCAN+U+rVV10 (U = 1 eV on Cr)", "starting_structure": "a calculated one from the Materials Project"}, "values": {"electron_mass_mₑ": 6.3, "electron_masses_by_direction_mₑ": {"along b": 3.0, "at 9° from the normal to the ab plane": 8.5, "at 9° from a": 33}, "electron_mass_within_layers_mₑ": 5.5, "electron_density_of_states_mass_mₑ": 6.4, "effective_density_of_conduction_states_at_300_K_per_cm3": 4e+20, "distance_to_the_next_conduction_band_of_its_spin_eV": 1.04, "hole_mass_mₑ": 7.1, "hole_masses_by_direction_mₑ": {"at 2° from the normal to the bc plane": 3.8, "along b": 7.2, "at 2° from c": 50}, "hole_mass_within_layers_mₑ": 5.0, "hole_density_of_states_mass_mₑ": 11, "effective_density_of_valence_states_at_300_K_per_cm3": 9.6e+20, "distance_to_the_next_valence_band_of_its_spin_eV": 0.07}, "ground_state": {"method": "r²SCAN+U+rVV10", "program": "dft", "energy_above_hull_meV_per_atom": 99, "magnetic_order": "antiferromagnetic"}, "notes_on_the_results": {"notes": ["The gap of these bands, 0.85 eV, is well under HSE06's, 2.05, but HSE06 can overstate the gaps of such compounds, so either may be the nearer.", "The magnetic cell is twice as large as the crystal's primitive cell. That folds the bands, so the next band can be the same one, brought from another wavevector.", "The remaining notes are on the crystal's structure and ground state.", "The crystal's relaxation moved far from the starting structure.", "Another structure of this formula, one from Alexandria in space group Pnnm, lies 7 meV per atom below the crystal.", "In its magnetic order, a distortion shifts atoms by up to 0.01 Å, which is averaged out in the structure that is given.", "In our tests on oxides of tetravalent or pentavalent Cr, so narrow a gap in r²SCAN with a U was typically a quarter of HSE06's. So it may be several times too narrow, though the only one that we could set against measurement was too wide."], "on_the_method": {"known_error": "We have no test on magnets or on bands as narrow as its electrons' and holes', whose masses depend strongly on the functional and the U, and whose real carriers often hop as small polarons."}}, "run_times": {"this_property": ["r²SCAN+U+rVV10 single point with band energies, 6 runs (22 atoms, 160 k-points, spin-polarised): from 22 s (bands at 27 k-points) to 1.9 min (bands at 313 k-points) on 16 vCPUs (AMD EPYC), summing to 5.3 min.", "BoltzTraP2, band interpolation and Boltzmann transport (22 atoms, 10 bands, 398 irreducible k-points): 7 s on 4 vCPUs (AMD EPYC).", "Together these used 85 vCPU-minutes."]}}